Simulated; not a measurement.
{"material": "amorphous Al₅₇Hf₄₃ oxynitride with 50% N", "family": "amorphous high-κ oxides", "design": {"base": "Hf", "second": "Al", "second_percent": 57, "third": null, "third_percent": 0, "fourth": null, "fourth_percent": 0, "nitrogen": 50}, "nominal_atomic_percent": {"Al": 24.03, "Hf": 18.13, "N": 28.92, "O": 28.92}, "method": "One cell of this glass, which learned potentials quenched from the melt and DFT then relaxed. One cell's values scatter about the glass's. Springs kept the hot anions from pairing. So fast a quench leaves more disorder than a real glass has, and the composition may really crystallise or unmix. VASP then calculated the cells in r²SCAN+rVV10 at one k-point, without spin. A cell counts as relaxed if no force is over 0.15 eV/Å. A learned potential proposes how the ions follow a strain or a field, and directions in which it slides are pinned. That can leave one cell's modulus a fifth too high. The moduli are Voigt's averages, an upper bound. Neighbours are counted within 1.32 times the cation's usual distance to its three nearest anions, and their means are over the cations. The mean bond length averages each kind of bond's median. The formation energy is from the elements' crystals and molecules, whose runs had their own cutoff and k-meshes, with no correction. The electrons' responses are plain r²SCAN's. The spectrum is of independent electrons on a finer mesh, with the empty bands raised by HSE06's shift. Tauc's line is fitted where α is 30,000 to 200,000 per cm, and no gap is given where it ends well below the cells' lowest transitions. The index is at 633 nm, from ε∞ in a finite field, with that spectrum's dispersion.", "check_against_measurements": {"summary": "Against measurements on dense films and bulk glasses of oxides and oxynitrides, this method's mean error, and its root-mean-square error in a change, were: density 1% low and 5% (45 cases); Young's modulus 18% low and 21% (29 cases); index 1% high and 3% (34 cases); dielectric constant κ 3% low and 37% (76 cases); Tauc gap 13% low and 23% (31 cases, and 1 with no value). Over amorphous materials of all sorts, they were 1% high and 2% for 50 bond lengths, and 1% high and 13% for 53 coordination numbers. No formation energy or thermal conductivity was compared.", "properties": {"density": {"bar": "met", "least_change_taken_as_resolved": "12%"}, "Young's modulus": {"bar": "missed, with an error in a change of 21% (23% among films), against a bar of 11% and 64% for predicting no change", "least_change_taken_as_resolved": "26%"}, "refractive index": {"bar": "missed, with an error in a change of 4.1% among films, against a bar of 3.5% and 19% for predicting no change", "least_change_taken_as_resolved": "7%"}, "dielectric constant κ": {"bar": "missed, with an error in a change of 37% (45% among films), against a bar of 15% and 90% for predicting no change", "least_change_taken_as_resolved": "57%"}, "Tauc gap": {"bar": "missed, with an error in a change of 23%, against a bar of 9% and 39% for predicting no change", "least_change_taken_as_resolved": "26%"}, "mean bond length": {"bar": "missed, with an error in a change of 2.7% among films, against a bar of 2% and 22% for predicting no change", "least_change_taken_as_resolved": "4%"}, "mean coordination number": {"bar": "missed, with an error in a change of 13% (15% among films), against a bar of 10% and 69% for predicting no change", "least_change_taken_as_resolved": "17%"}}}, "atoms_in_the_cell": {"Al": 24, "Hf": 17, "N": 28, "O": 28}, "density_g_per_cm3": 6.343, "youngs_modulus_gpa": 170.402, "mean_coordination": 4.805, "mean_bond_length_angstrom": 1.987, "formation_energy_ev_per_atom": -2.393, "static_dielectric_constant": 15.337, "refractive_index": 2.145, "tauc_gap_ev": 3.896, "bulk_modulus_gpa": 128.18, "shear_modulus_gpa": 66.645, "electronic_dielectric_constant": 4.405, "hse06_gap_between_levels_at_gamma_ev": 3.889, "failures": [], "structure_from_the_learned_potential": {"cubic_cell_side_angstrom": 10.607, "positions_angstrom": {"Al": [[7.116, 5.693, 2.153], [5.076, 1.961, 9.55], [6.043, 10.07, 3.672], [8.008, 4.844, 5.09], [0.945, 8.733, 8.018], [5.093, 10.092, 1.323], [2.938, 9.17, 10.254], [3.675, 7.291, 8.054], [3.176, 5.813, 3.524], [1.074, 6.228, 2.272], [0.145, 8.923, 0.272], [6.64, 7.223, 7.791], [1.608, 1.73, 3.903], [0.447, 0.308, 1.959], [0.335, 4.557, 4.792], [10.197, 0.942, 7.737], [8.521, 8.714, 2.451], [1.746, 7.082, 5.631], [7.958, 8.871, 5.474], [4.049, 2.13, 1.74], [8.621, 9.283, 8.709], [1.768, 3.894, 1.679], [7.548, 1.551, 8.676], [6.951, 2.859, 1.433]], "Hf": [[5.109, 2.915, 4.282], [8.247, 1.755, 4.647], [9.754, 3.05, 2.295], [10.0, 3.707, 7.521], [9.494, 6.663, 7.769], [1.867, 1.573, 10.029], [3.216, 9.441, 4.21], [7.384, 4.374, 9.678], [4.146, 4.954, 0.227], [2.437, 2.358, 6.931], [6.536, 7.731, 0.255], [9.562, 6.013, 0.385], [5.801, 3.892, 7.073], [4.399, 10.217, 7.719], [8.044, 0.346, 0.701], [5.431, 6.749, 4.961], [10.599, 10.181, 4.914]], "N": [[5.391, 3.276, 2.174], [1.575, 10.161, 0.308], [9.58, 5.039, 9.127], [6.85, 9.683, 1.918], [8.119, 1.768, 2.305], [8.12, 7.168, 1.53], [1.352, 6.01, 4.171], [9.657, 9.835, 1.427], [8.136, 8.205, 7.216], [6.177, 5.866, 6.655], [2.914, 3.049, 0.504], [0.749, 2.234, 8.459], [6.943, 3.361, 5.338], [7.03, 2.059, 10.368], [5.328, 3.857, 9.256], [2.722, 8.855, 8.488], [10.276, 1.249, 3.687], [3.396, 1.249, 8.628], [4.191, 3.054, 6.211], [2.744, 5.492, 1.8], [7.256, 6.485, 9.395], [10.156, 8.271, 9.261], [8.032, 4.408, 1.117], [9.437, 5.289, 6.217], [8.946, 0.459, 8.943], [6.328, 8.601, 4.747], [0.134, 4.798, 1.476], [4.388, 10.31, 2.906]], "O": [[5.227, 8.268, 8.014], [0.445, 7.422, 1.167], [3.377, 6.886, 6.36], [3.288, 2.142, 3.361], [9.295, 3.96, 4.067], [5.952, 0.957, 8.178], [1.103, 3.872, 6.283], [0.492, 1.931, 1.139], [0.747, 7.199, 7.108], [1.129, 3.405, 3.392], [8.554, 10.544, 5.529], [7.796, 3.227, 8.01], [4.544, 8.811, 0.248], [5.625, 6.062, 1.19], [4.621, 0.965, 0.456], [1.704, 1.147, 5.571], [0.233, 10.055, 7.051], [1.627, 10.499, 3.259], [9.233, 8.662, 4.108], [3.743, 7.493, 3.834], [7.099, 5.853, 3.911], [3.976, 10.199, 5.885], [1.436, 8.718, 5.05], [7.328, 9.343, 9.936], [9.496, 2.03, 6.464], [6.323, 1.079, 4.339], [3.633, 6.231, 9.443], [4.516, 4.996, 4.241]]}}, "structure_relaxed_by_dft": {"cubic_cell_side_angstrom": 10.579, "positions_angstrom": {"Al": [[7.12, 5.677, 2.151], [5.066, 1.941, 9.505], [6.019, 10.058, 3.656], [7.977, 4.839, 5.09], [0.941, 8.689, 8.014], [5.088, 10.066, 1.31], [2.935, 9.144, 10.234], [3.67, 7.257, 8.05], [3.171, 5.809, 3.519], [1.08, 6.217, 2.269], [0.15, 8.91, 0.287], [6.632, 7.214, 7.784], [1.577, 1.745, 3.902], [0.398, 0.332, 1.987], [0.309, 4.568, 4.787], [10.178, 0.934, 7.727], [8.498, 8.689, 2.451], [1.749, 7.07, 5.62], [7.938, 8.849, 5.451], [4.021, 2.075, 1.748], [8.608, 9.252, 8.693], [1.765, 3.887, 1.69], [7.539, 1.543, 8.636], [6.917, 2.835, 1.428]], "Hf": [[5.092, 2.907, 4.259], [8.224, 1.765, 4.61], [9.709, 3.086, 2.256], [9.99, 3.68, 7.493], [9.457, 6.634, 7.736], [1.846, 1.563, 10.021], [3.2, 9.435, 4.188], [7.383, 4.357, 9.657], [4.145, 4.909, 0.259], [2.437, 2.346, 6.916], [6.508, 7.715, 0.259], [9.549, 6.033, 0.358], [5.785, 3.885, 7.067], [4.399, 10.183, 7.696], [8.029, 0.348, 0.677], [5.415, 6.742, 4.962], [0.002, 10.173, 4.922]], "N": [[5.344, 3.27, 2.135], [1.571, 10.139, 0.303], [9.55, 5.007, 9.087], [6.825, 9.64, 1.908], [8.088, 1.75, 2.301], [8.109, 7.149, 1.521], [1.351, 6.006, 4.158], [9.621, 9.808, 1.428], [8.117, 8.199, 7.193], [6.199, 5.854, 6.645], [2.896, 3.025, 0.522], [0.752, 2.23, 8.435], [6.915, 3.355, 5.324], [7.012, 2.06, 10.322], [5.309, 3.837, 9.226], [2.718, 8.825, 8.469], [10.247, 1.249, 3.663], [3.388, 1.243, 8.609], [4.184, 3.039, 6.184], [2.745, 5.482, 1.8], [7.271, 6.474, 9.372], [10.124, 8.217, 9.259], [8.018, 4.382, 1.122], [9.448, 5.277, 6.168], [8.938, 0.456, 8.95], [6.291, 8.595, 4.741], [0.139, 4.809, 1.45], [4.365, 10.331, 2.882]], "O": [[5.217, 8.241, 8.015], [0.462, 7.413, 1.171], [3.391, 6.866, 6.343], [3.25, 2.149, 3.366], [9.246, 3.923, 4.06], [5.956, 0.941, 8.122], [1.112, 3.848, 6.248], [0.446, 1.925, 1.111], [0.75, 7.164, 7.096], [1.094, 3.412, 3.377], [8.531, 10.519, 5.489], [7.791, 3.215, 7.98], [4.533, 8.764, 0.264], [5.63, 6.03, 1.183], [4.622, 0.951, 0.431], [1.67, 1.133, 5.567], [0.218, 10.008, 7.063], [1.613, 10.462, 3.243], [9.207, 8.624, 4.099], [3.737, 7.494, 3.813], [7.083, 5.846, 3.902], [3.965, 10.198, 5.865], [1.439, 8.707, 5.053], [7.303, 9.316, 9.905], [9.475, 1.996, 6.449], [6.303, 1.093, 4.31], [3.628, 6.198, 9.441], [4.515, 4.992, 4.231]]}}, "run_times": ["melt and quench on the learned potential PET-MAD-S 1.6 (with VASP's single points, to correct its pressure), 6 runs (97 to 102 atoms): 6,168 to 13,751 s each on 4 vCPUs (AMD EPYC).", "r²SCAN+rVV10 relaxation in VASP, 6 runs (97 to 102 atoms): 316 to 778 s each on 16 vCPUs (AMD EPYC).", "r²SCAN response to a field in VASP, 4 runs (97 to 102 atoms): 1,249 to 1,482 s each on 16 vCPUs (AMD EPYC, Intel Xeon).", "r²SCAN+rVV10 force constants in VASP, 4 runs (97 to 102 atoms): 567 to 857 s each on 16 vCPUs (AMD EPYC).", "r²SCAN+rVV10 elastic constants in VASP, 6 runs (97 to 102 atoms): 689 to 1,421 s each on 16 vCPUs (AMD EPYC, Intel Xeon).", "HSE06 levels in VASP, 4 runs (97 to 102 atoms): 136 to 161 s each on 16 vCPUs (AMD EPYC, Intel Xeon).", "r²SCAN optical spectrum in VASP, 4 runs (97 to 102 atoms): 445 to 796 s each on 16 vCPUs (AMD EPYC)."]}